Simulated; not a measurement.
{"what": "The least recoil energy that knocks Fe off a surface, as in sputtering and in the ion step of plasma atomic layer etching", "surface": "bare Fe(100)", "kick": "It's given to the Fe atom, along the outward normal.", "series": "Other records change the material, its ending, the modifier, its coverage, the kicked atoms or the angle.", "method": "Born–Oppenheimer molecular dynamics in plane-wave PAW DFT, with r²SCAN in VASP, a cutoff of 400 eV and no dipole correction. It has a shifted 2×2 mesh, Gaussian smearing of 0.2 eV, whose free energy it follows, and the PAW file Fe.", "search": "The kicked atoms are given one common velocity, and the rest start still, at 0 K. Velocity Verlet moves them on VASP's forces, with no thermostat and a time step that keeps each move under about 0.1 Å. As bonds stretch, the electrons are solved again from spin-polarised starts, and a lower state is taken. A trial near the threshold then goes back to about where that state became the lower. The energy that it still gains is added to the outward motion of the kicked atoms and their ligands. A trial ends once the leading atom has turned back, or has come clear, with whatever it carries, by 2.5 Å more than the covalent radii's sum and at least 4 Å, or by 0.8 Å less once it's over the whole slab and pulled by under 0.2 eV/Å. One that does neither in 1.6 ps or 700 steps, or that nears the slab's next image, counts as not leaving. One that is clear counts as leaving if it has energy to spare. That is its kinetic energy along the normal, less the binding that remains and the numerical drift of the total energy, of which a hot molecule, or one with atoms that weren't kicked, is charged only its rise's share. The binding comes from the slab and the fragment calculated apart, each neutral and as it stands. Kicks are tried until one that takes it off and one that doesn't lie within 6%. That assumes that a stronger kick never does less, which can fail where the atom runs into others or can take them with it. Where that seemed likely, a weaker kick was tried too.", "limits": "This is one site and one direction, and counts only the first flight. What leaves is taken to be neutral, and the electrons stay in their lowest state that was found. Their total spin is free to change, which a real flight may be too quick for, and would then cost more. There are no vibrations, which would spread the threshold, and no spin–orbit coupling, which would lower it for a heavy open-shell atom. It isn't the ion energy at which sputtering begins, since an ion passes on only part of its energy, and that has to be turned outwards.", "check_against_measurements": "Three thresholds in r²SCAN were checked against electron-beam damage. A threshold's largest part is the energy to free an atom, which was checked by 24 elements' cohesive energies, without zero-point or spin–orbit terms. In r²SCAN those are a mean of 0.36 eV (6%) off, and the differences between elements 0.51 eV (25%), of which 94% have the right sign. The three thresholds meet the marks that were set beforehand, but those differences miss theirs, of 20%, so a comparison between elemental solids is rough. Fe's own cohesive energy is 4.64 eV, 8.5% over the measured one (Kittel, 2005).", "slab": "Fe₅₆, over 65 Å². The slab was cut from the bulk crystal, with 7 atomic layers. The lowest 2 are held at the bulk's places. Its lattice is r²SCAN+rVV10's, from our DFT code. Its free atoms were relaxed in r²SCAN in VASP, to a largest force of 0.03 eV/Å. The relaxation was local, and in this one cell, so it can miss a reconstruction of the real face.", "threshold_in_r²SCAN": {"eV": 5.64, "between_eV": [5.559, 5.865], "found": "where the spare energy vanishes, by interpolation", "the_Fe_leaves_just_above_it_as": "Fe", "ratio_to_the_frozen_removal_energy": 1.04}, "the_kicked_atoms": {"about": "In r²SCAN, before the kick. Bonds are judged by distance, up to 1.25 times the covalent radii's sum, but none is counted between a compound's cations, and only one for an H on a non-metal. Bader's charges scatter by about 0.1 e between like atoms.", "kicked_mass_Da": 55.8, "depth_of_the_Fe_under_the_highest_atom_Å": 0.0, "bonds_to_the_rest_Å": {"Fe–Fe": [2.44, 2.44, 2.44, 2.44, 2.83, 2.85, 2.85, 2.85, 2.85]}, "Bader_charges_e": {"the_kicked_Fe": 0.05, "mean_of_the_atoms_that_hold_it": {"Fe": -0.01}}, "the_slab's_moment_μB": 158.28}, "frozen_removal_energy": {"about": "The energy to take the kicked atoms far away with every atom frozen, theirs and the slab's, as single points on the r²SCAN structure. The slab and the free atoms are each neutral, and each the lowest that a few starting spins led to. The other methods start from r²SCAN's electronic states, and only rVV10 has long-range dispersion. Nothing relaxes, so it's more than a desorption energy.", "eV": {"r²SCAN": 5.42, "r²SCAN+rVV10": 5.7, "PBEsol": 6.18, "RPBE": 4.69}, "the_methods": "agree that it costs energy", "spread_eV": 1.49, "spread_%_of_r²SCAN's": 27.4, "moments_in_r²SCAN_μB": {"free Fe": 4, "the slab that is left": 155.33}, "note": "The slab that is left has 138.5 μB in PBEsol and 140.1 μB in RPBE."}, "trials_in_r²SCAN": [{"kick_eV": 5.559, "outcome": "Fe comes clear, but would fall back", "after_fs": 258, "steps_calculated": 61, "highest_rise_Å": 4.22, "kinetic_energy_along_the_normal_eV": 0.06, "binding_that_remains_eV": 0.15, "spare_eV": -0.09, "drift_of_the_total_energy_%_of_the_kick": 0.0}, {"kick_eV": 5.865, "outcome": "Fe leaves", "after_fs": 182, "steps_calculated": 49, "highest_rise_Å": 4.15, "kinetic_energy_along_the_normal_eV": 0.41, "spare_eV": 0.23, "drift_of_the_total_energy_%_of_the_kick": -0.3}, {"kick_eV": 7.895, "outcome": "Fe leaves", "after_fs": 118, "steps_calculated": 49, "highest_rise_Å": 4.36, "kinetic_energy_along_the_normal_eV": 2.41, "binding_that_remains_eV": 0.1, "spare_eV": 2.3, "drift_of_the_total_energy_%_of_the_kick": 0.1}], "the_slowest_flight_that_left": {"about": "In r²SCAN, after the kick of 5.865 eV. The rise, the kinetic energy and the pull are along the normal, for the centre of mass of the kicked atoms with any ligands that hung on them, less any that have broken away. Their moment is that within the PAW spheres, which hold only part of it.", "columns": ["fs", "rise_Å", "kinetic_energy_eV", "the_cell's_potential_energy_eV", "pull_back_eV_per_Å", "moment_μB"], "rows": [[13.22, 0.58, 5.2, 0.66, 1.84, 3.33], [24.24, 1.03, 4.23, 1.59, 2.38, 3.43], [39.38, 1.56, 3.0, 2.75, 2.15, 3.46], [54.33, 2.0, 2.13, 3.58, 1.76, 3.49], [76.26, 2.53, 1.34, 4.38, 1.21, 3.55], [103.95, 3.06, 0.84, 4.87, 0.73, 3.6], [137.11, 3.57, 0.56, 5.16, 0.34, 3.61], [170.74, 4.01, 0.44, 5.3, 0.24, 3.63]], "hardest_pull_eV_per_Å": 2.39, "at_a_rise_of_Å": 1.12, "as_Fe_comes_clear": {"angle_from_the_normal_deg": 1, "kinetic_energy_of_its_sideways_motion_eV": 0.0, "kinetic_energy_of_the_slab_eV": 0.14, "largest_move_of_an_atom_of_the_slab_Å": 0.21}}, "least_energy_of_a_particle_that_could_give_the_kick": {"about": "By the kinematics of one elastic head-on collision, from the r²SCAN threshold. They hold only for one direct hit from behind the atom, as by an electron that has crossed a thin foil, and aren't thresholds for a plasma's ions.", "an_ion_eV": {"He": 22.6, "Ne": 7.23, "Ar": 5.8, "Kr": 5.88, "Xe": 6.74}, "an_electron_keV": 128.0}, "tests_of_the_method": {"The frozen removal energy in r²SCAN on a shifted 4×4 mesh": {"eV": 5.38, "difference_eV": -0.05, "difference_%": -0.9}}, "structure": {"about": "In Å, with atoms counted from 0.", "cell": [[8.075, 0.0, 0.0], [0.0, 8.075, 0.0], [0.0, 0.0, 22.6]], "symbols": ["Fe", "Fe", "Fe", "Fe", "Fe", "Fe", "Fe", "Fe", "Fe", "Fe", "Fe", "Fe", "Fe", "Fe", "Fe", "Fe", "Fe", "Fe", "Fe", "Fe", "Fe", "Fe", "Fe", "Fe", "Fe", "Fe", "Fe", "Fe", "Fe", "Fe", "Fe", "Fe", "Fe", "Fe", "Fe", "Fe", "Fe", "Fe", "Fe", "Fe", "Fe", "Fe", "Fe", "Fe", "Fe", "Fe", "Fe", "Fe", "Fe", "Fe", "Fe", "Fe", "Fe", "Fe", "Fe", "Fe"], "positions": [[0.0, 2.019, 2.0], [2.019, 4.037, 2.0], [0.0, 6.056, 2.0], [2.019, 0.0, 2.0], [4.037, 2.019, 2.0], [6.056, 4.037, 2.0], [4.037, 6.056, 2.0], [6.056, 0.0, 2.0], [0.0, 0.0, 3.427], [2.019, 2.019, 3.427], [0.0, 4.037, 3.427], [2.019, 6.056, 3.427], [4.037, 0.0, 3.427], [6.056, 2.019, 3.427], [4.037, 4.037, 3.427], [6.056, 6.056, 3.427], [0.0, 6.056, 4.88], [2.019, 0.0, 4.881], [0.0, 2.019, 4.881], [2.019, 4.037, 4.881], [4.037, 6.056, 4.881], [6.056, 0.0, 4.881], [4.037, 2.019, 4.881], [6.056, 4.037, 4.881], [0.0, 4.037, 6.326], [2.019, 6.056, 6.326], [0.0, 0.0, 6.326], [2.019, 2.019, 6.326], [4.037, 4.037, 6.326], [6.056, 6.056, 6.326], [4.037, 0.0, 6.326], [6.056, 2.019, 6.326], [0.0, 2.019, 7.765], [2.019, 4.037, 7.765], [0.0, 6.056, 7.765], [2.019, 0.0, 7.765], [4.037, 2.019, 7.765], [6.056, 4.037, 7.765], [4.037, 6.056, 7.765], [6.056, 0.0, 7.765], [0.0, 0.0, 9.219], [2.019, 2.019, 9.219], [0.0, 4.037, 9.219], [2.019, 6.056, 9.219], [4.037, 0.0, 9.219], [6.056, 2.019, 9.219], [4.037, 4.037, 9.219], [6.056, 6.056, 9.219], [0.0, 6.056, 10.591], [2.019, 0.0, 10.591], [0.0, 2.019, 10.591], [2.019, 4.038, 10.591], [4.038, 6.056, 10.591], [6.056, 0.0, 10.591], [4.038, 2.019, 10.591], [6.056, 4.038, 10.591]], "held_atoms": [0, 1, 2, 3, 4, 5, 6, 7, 8, 9, 10, 11, 12, 13, 14, 15], "kicked_atoms": [48], "direction_of_the_kick": [0, 0, 1], "moves_of_over_0.2_Å_by_the_end_of_the_trial_at_5.865_eV": {"Fe 48": [0.0, 0.0, 4.15], "Fe 49": [0.11, 0.11, 0.13], "Fe 53": [-0.11, 0.11, 0.13], "Fe 54": [0.0, 0.0, 0.21], "Fe 55": [-0.11, -0.11, 0.12]}}, "run_times": ["r²SCAN relaxation in VASP (56 atoms): 3,005 s on 32 vCPUs (AMD EPYC).", "single point in VASP (r²SCAN), 7 runs (55 to 56 atoms): 904 to 5,106 s each on 32 vCPUs (AMD EPYC, Intel Xeon).", "single points of a free atom or molecule in VASP, in several spin states (r²SCAN) (1 atoms): 598 s on 16 vCPUs (AMD EPYC).", "a leg of a r²SCAN trajectory in VASP, 14 runs (56 atoms): 2,033 to 14,634 s each on 32 vCPUs (AMD EPYC, Intel Xeon).", "single points in VASP (r²SCAN, r²SCAN+rVV10, PBEsol, RPBE), 2 runs (55 to 56 atoms): 895 to 1,088 s each on 32 vCPUs (AMD EPYC).", "single points of a free atom or molecule in VASP, in several spin states (r²SCAN, r²SCAN+rVV10, PBEsol, RPBE) (1 atoms): 677 s on 16 vCPUs (AMD EPYC).", "r²SCAN single point in VASP, with Bader's charges by critic2 (56 atoms): 727 s on 32 vCPUs (Intel Xeon)."]}